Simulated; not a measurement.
{"formula": "MgZnO2", "space_group": "Pna2_1", "property": "refractive index and optical absorption", "method": {"name": "r²SCAN by independent particles, moved to HSE06's gap, without excitons, local fields, phonons or spin–orbit coupling", "program": "dft", "known_error": "In our tests on 54 crystals with direct gaps over 1.2 eV, it missed the refractive index measured below the gap by 3% on average, while Abbe numbers were about a quarter too high, and absorption near the edge was often only half the measured."}, "notes": ["The onsets share the error of HSE06's gap. In our tests on 31 oxides and halides of Zn, Cd, Ga, In, Ge, Sn or Sb, HSE06's gap was nearly always narrower than the measured one, by 0.55 eV on average.", "The remaining notes are on the crystal's structure and ground state.", "The gap in r²SCAN is typically 20 to 30% too narrow, by our tests."], "structure": {"cell": {"a": 5.645, "b": 6.495, "c": 5.151}, "sites": [["Mg", "4a", 0.0864, 0.1249, 0], ["Zn", "4a", 0.0825, 0.6251, -0.0002], ["O", "4a", 0.0831, 0.1232, 0.6162], ["O", "4a", 0.0825, 0.6267, 0.6139]], "relaxed_in": "r²SCAN", "starting_structure": "a calculated one from the Alexandria database"}, "values": {"refractive_index_at_long_wavelengths": 1.77, "electronic_permittivity": 3.12, "refractive_index_at_589_nm": 1.8, "refractive_index_at_589_nm_by_polarisation": {"along a": 1.8, "along b": 1.8, "along c": 1.81}, "birefringence_at_long_wavelengths": 0.01, "birefringence_at_589_nm": 0.012, "abbe_number": 29, "onset_of_direct_absorption_at_1_per_μm_eV": 3.91, "onset_above_band_gap_eV": 0.02, "onset_of_direct_absorption_at_10_per_μm_eV": 4.52, "direct_absorption_at_589_nm_per_μm": 0, "efficiency_of_an_ideal_solar_cell_0.5_μm_thick_by_direct_absorption_percent": 0.1}, "ground_state": {"method": "r²SCAN", "program": "dft", "energy_above_hull_meV_per_atom": 52, "magnetic_order": "none"}, "notes_on_the_results": {"notes": ["Every transition is moved up by 1.17 eV, which makes the least direct gap 3.89 eV, as in HSE06. That is also its band gap.", "The transition across r²SCAN's least direct gap, at Γ, is allowed: its Kane energy 2|p|²/m is 5.7 eV, as a mean over polarisations (5.6 along a, 5.6 along b and 5.9 along c). That is summed over the 3 transitions within about 0.03 eV of the lowest.", "The polarisations' onsets lie close together: their spread, from where one reaches 1 per μm to where all do, is 0.02 eV.", "Up to 11 eV, the mean ε₂, smoothed, has a peak of 2.8 at 9.9 eV."]}, "run_times": {"this_property": ["HSE06 single point (16 atoms, 54 k-points): 32 s on 16 vCPUs (Intel Xeon).", "r²SCAN single point with independent-particle optics, 2 runs (16 atoms, 96 k-points): 31 s (1 k-point for the optics, 25 empty bands) and 7.2 min (44 empty bands) on 4 vCPUs (Intel Xeon).", "Together these used 39 vCPU-minutes."]}}